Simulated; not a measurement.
{"formula": "Tl2AgCuSe4", "space_group": "I-4", "property": "relaxed structure and formation energy", "method": {"name": "r²SCAN+rVV10", "program": "dft"}, "notes": ["A learned potential took the relaxation's first steps, and DFT finished it. No distortion of lower symmetry was looked for, except any that an order of spins or orbitals brings, so the crystal may be unstable against one.", "The values with spin–orbit coupling rest on a further run, with no atom moved. All the others leave it out.", "The hull is built from a list of measured and predicted phases of these elements, in the same method. Most of those were relaxed by a learned potential and then loosely by DFT, which in a few left the potential's cell as it was.", "In our tests the cohesive energies of 22 transition metals missed by 0.4 eV per atom on average, and a compound carries its elements' errors in proportion.", "Without spin–orbit coupling, which lowers free atoms of Tl, Pb, Bi and Po, the cohesive energy is too high.", "A label such as Tl1 counts that element's sites, in the structure's order.", "The formation energy is relative to hcp Tl, fcc Ag, fcc Cu and trigonal Se.", "Our list of phases has no other structure of this formula, so none was compared.", "r²SCAN+rVV10 puts Cu's and Ag's filled d levels too high, so such a compound's gap is typically 0.6 to 1.1 eV too narrow, and can close."], "caution": "Some of these results are doubtful; see the notes after them.", "values": {"formation_energy_eV_per_atom": -0.246, "energy_above_hull_meV_per_atom": 20, "cohesive_energy_eV_per_atom": 3.1, "band_gap_eV": 0.0, "states_at_fermi_level_per_eV_per_atom": 0.015, "unenhanced_sommerfeld_coefficient_mJ_per_K2_per_mol_of_atoms": 0.03, "density_g_per_cm3": 6.91, "volume_Å3_per_atom": 26.92, "magnetic_order": "none", "formation_energy_with_spin_orbit_eV_per_atom": -0.24, "band_gap_with_spin_orbit_eV": 0.0, "states_at_fermi_level_with_spin_orbit_per_eV_per_atom": 0.0, "dimensions_of_bonding": 3, "is_polar": false, "nearest_neighbours_Å": {"Cu–Se": 2.39, "Ag–Se": 2.62, "Tl–Se": 2.69}, "neighbours": {"Tl1": "4 Se at 2.69 Å [TlSe₄ tetrahedron]", "Tl2": "4 Se at 2.71 Å [TlSe₄ tetrahedron, angles 106 to 116°]", "Ag": "4 Se at 2.62 Å [AgSe₄ tetrahedron, angles 104 to 112°]", "Cu": "4 Se at 2.39 Å [CuSe₄ tetrahedron]", "Se": "1 Cu at 2.39 Å, 1 Ag at 2.62 Å and 2 Tl at 2.69 and 2.71 Å"}, "lowest_mixture_of_other_formulas": [{"formula": "TlSe", "space_group": "I4/mcm", "share_of_atoms": 0.312, "formation_energy_eV_per_atom": -0.371, "structure_is_from": "the Materials Project"}, {"formula": "TlCu2Se2", "space_group": "I4/mmm", "share_of_atoms": 0.312, "formation_energy_eV_per_atom": -0.312, "structure_is_from": "the Materials Project"}, {"formula": "AgSe2", "space_group": "Pa-3", "share_of_atoms": 0.281, "formation_energy_eV_per_atom": -0.088, "structure_is_by_analogy": true}, {"formula": "TlAgSe", "space_group": "Pnma", "share_of_atoms": 0.094, "formation_energy_eV_per_atom": -0.304, "structure_is_from": "the Materials Project"}], "energy_above_that_mixture_meV_per_atom": 20}, "structure": {"cell": {"a": 5.957, "c": 12.136}, "sites": [["Tl", "2a", 0, 0, 0], ["Tl", "2c", 0, 0.5, 0.25], ["Ag", "2b", 0, 0, 0.5], ["Cu", "2d", 0, 0.5, 0.75], ["Se", "8g", 0.2219, 0.267, 0.6322]], "relaxed_in": "r²SCAN+rVV10", "before_relaxation": {"source": "a calculated one from the Open Quantum Materials Database", "space_group": "I-4", "cell": {"a": 6.067, "c": 12.334}, "sites": [["Tl", "2a", 0, 0, 0], ["Tl", "2c", 0, 0.5, 0.25], ["Ag", "2b", 0, 0, 0.5], ["Cu", "2d", 0, 0.5, 0.75], ["Se", "8g", 0.2205, 0.2666, 0.6318]]}}, "notes_on_the_results": {"notes": ["The states at the Fermi level are averaged over about 0.1 eV. The mesh of k-points doesn't resolve so few, so they and the Sommerfeld coefficient are only rough.", "Through its 4 Se, each Tl shares corners with 4 Tl (Tl–Se–Tl 104°), 4 Ag and 4 Cu. Through its 4 Se, Ag shares corners with 8 Tl and 4 Cu. Through its 4 Se, Cu shares corners with 8 Tl and 4 Ag.", "The relaxed crystal is itself among the listed phases, one from OQMD.", "No lower state came from starting with parallel spins.", "Any gap is under 0.05 eV, as the valence and conduction bands touch or nearly do.", "With spin–orbit coupling any gap is at most 0.03 eV."], "on_the_method": {"known_error": "On compounds with a large volume per atom in our tests, it missed measured formation enthalpies by 0.06 eV per atom and volumes by 1.7% on average. Its competing phases and elements may have used any of our builds. Put on one zero, their energies agreed within 0.13 meV per atom in nine of ten, but about one magnetic run in fifty ended in another state."}}, "run_times": {"relaxation_and_ground_state": ["The learned potential PET-MAD, first guess at the structure, which DFT may not use (8 atoms): 9 s on 4 vCPUs (AMD EPYC).", "r²SCAN+rVV10 single point, 4 runs (8 atoms): from 9 s (144 k-points, light settings) to 14 s (144 k-points, spin-polarised, light settings) on 4 vCPUs (AMD EPYC), summing to 47 s.", "r²SCAN+rVV10 single point (8 atoms, 432 k-points): 17 s on 16 vCPUs (Intel Xeon).", "r²SCAN+rVV10 relaxation (8 atoms, 200 k-points, 4 steps): 19 s on 16 vCPUs (Intel Xeon).", "r²SCAN+rVV10 single point with band energies, 2 runs (8 atoms, 200 k-points): 14 s (bands at 162 k-points) and 25 s (bands at 476 k-points) on 16 vCPUs.", "r²SCAN+rVV10 single point with band energies, 2 runs (8 atoms, 200 k-points): 14 s (bands at 6 k-points) and 15 s (bands at 3 k-points) on 4 vCPUs (AMD EPYC).", "r²SCAN+rVV10 single point with density of states (8 atoms, 5×5×5 k-mesh, 10×10×10 k-mesh for the density of states): 31 s on 16 vCPUs (Intel Xeon).", "r²SCAN+rVV10+SOC single point with density of states (8 atoms, 5×5×5 k-mesh, 10×10×10 k-mesh for the density of states): 3.2 min on 16 vCPUs (Intel Xeon).", "r²SCAN+rVV10+SOC single point with band energies (8 atoms, 5×5×5 k-mesh, bands at 10 k-points): 21 s on 16 vCPUs (Intel Xeon).", "Together these used 91 vCPU-minutes."]}}